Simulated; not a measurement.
{"material": "Fe(110) on NiGe(210) (MnP structure)", "family": "metal films on silicides and a germanide", "design": {"metal": "Fe(110)", "substrate": "NiGe(210)"}, "interface": "Fe(110) on NiGe(210) (MnP structure)", "metal_structure": "bcc", "model": "A clean film on a clean face, at 0 K. It is strained to a common cell with at least six of its atoms to a layer, and never to a smaller one or a multiple of that, even where the two lattices match, so it usually meets the face at many different sites. The work of adhesion is the work to part them, or twice the metal's surface energy if that is less. The contact angle follows from it by the Young–Dupré equation.", "method": "r²SCAN+rVV10 with PAW at 450 eV, in the DFT code. The learned potential PET-MAD searched for the face's reconstruction and the film's placing, and DFT relaxed the lowest that it found, with the ceramic's lower half held and the film's outer layers rigid. There is no dipole correction. Each material's crystal and surface energy, and an insulator's band edges, were calculated once beforehand, and aren't among this design's timed runs.", "check_against_measurements": {"summary": "No measurement of wetting was found for these crystals, so the values are unchecked. On insulating oxides and halides, the same method's changes were 0.73 J/m² off, against 0.84 for predicting none.", "properties": {}}, "warnings": ["PET-MAD has no spin and distorts iron films, so this placing is little better than random. A defect left in the film can lower the work by about 0.25 J/m².", "The pair was screened for reactions by a potential with no spin, which can miss this metal's."], "caution": "Some of these results are doubtful; see the notes after them.", "work_of_adhesion_J_per_m2": 2.96, "work_to_part_J_per_m2": 2.96, "work_to_part_before_sides_relax_J_per_m2": 3.75, "work_to_part_by_PET_MAD_J_per_m2": 3.42, "contact_angle_degrees": 88, "metal_surface_energy_J_per_m2": 2.84, "ceramic_surface_energy_mean_of_both_faces_J_per_m2": 1.72, "first_layer_above_highest_ceramic_atom_angstrom": 1.03, "first_layer_to_nearest_ceramic_atom": {"Fe–Ge": {"least_angstrom": 2.31, "mean_angstrom": 2.54}, "Fe–Ni": {"least_angstrom": 2.34, "mean_angstrom": 2.63}}, "in_the_top_angstrom_of_a_cell_of_the_bare_face": "2 Ge and 2 Ni", "area_angstrom2": 100.3, "film_principal_strains": [0.0423, -0.0175], "angle_as_laid_between_film_shortest_in_plane_bond_and_face_shortest_repeat_degrees": 12.1, "k_mesh": [3, 3, 1], "crystals": ["NiGe is indexed in Pnma, with a = 5.301 Å, b = 3.433 Å, c = 5.782 Å, as DFT relaxed it. It started from the Crystallography Open Database's entry 9008935, which PET-MAD relaxed first."], "structure_relaxed_by_PET_MAD": {"cell_angstrom": [[-8.674, 5.782, 0.0], [-8.674, -5.782, 0.0], [0.0, 0.0, 25.719]], "elements": ["Ge", "Ge", "Ge", "Ge", "Ni", "Ni", "Ni", "Ni", "Ni", "Ni", "Ni", "Ni", "Ge", "Ge", "Ge", "Ge", "Ge", "Ge", "Ge", "Ge", "Ni", "Ni", "Ni", "Ni", "Ni", "Ni", "Ni", "Ni", "Ge", "Ge", "Ge", "Ge", "Ge", "Ge", "Ge", "Ge", "Ni", "Ni", "Ni", "Ni", "Ni", "Ni", "Ni", "Ni", "Ge", "Ge", "Ge", "Ge", "Ge", "Ge", "Ge", "Ge", "Ni", "Ni", "Ni", "Ni", "Ni", "Ni", "Ni", "Ni", "Ge", "Ge", "Ge", "Ge", "Fe", "Fe", "Fe", "Fe", "Fe", "Fe", "Fe", "Fe", "Fe", "Fe", "Fe", "Fe", "Fe", "Fe", "Fe", "Fe", "Fe", "Fe", "Fe", "Fe", "Fe", "Fe", "Fe", "Fe", "Fe", "Fe", "Fe", "Fe", "Fe", "Fe", "Fe", "Fe", "Fe", "Fe", "Fe", "Fe", "Fe", "Fe", "Fe", "Fe", "Fe", "Fe", "Fe", "Fe", "Fe", "Fe", "Fe", "Fe", "Fe", "Fe", "Fe", "Fe", "Fe", "Fe", "Fe", "Fe", "Fe", "Fe", "Fe", "Fe", "Fe", "Fe", "Fe", "Fe", "Fe", "Fe", "Fe", "Fe"], "positions_angstrom": [[-11.41, -3.651, 5.501], [-11.41, 2.131, 5.501], [-7.071, 0.762, 5.5], [-15.746, 0.762, 5.5], [-4.778, 1.052, 5.89], [-13.452, 1.052, 5.89], [-9.115, -3.944, 5.889], [-9.115, 1.838, 5.889], [-14.74, -0.947, 6.836], [-6.066, -0.947, 6.836], [-10.403, -1.944, 6.836], [-10.403, 3.838, 6.836], [-8.047, 3.65, 6.747], [-8.047, -2.131, 6.747], [-12.384, -0.76, 6.747], [-3.71, -0.76, 6.747], [-5.585, 2.498, 7.448], [-5.585, -3.284, 7.448], [-1.247, 0.392, 7.448], [-9.921, 0.392, 7.448], [-7.528, 1.122, 7.849], [-7.528, -4.659, 7.849], [-3.192, 1.768, 7.849], [-11.866, 1.768, 7.849], [-8.815, -1.108, 8.862], [-8.815, 4.674, 8.862], [-13.152, -1.783, 8.862], [-4.478, -1.783, 8.862], [-10.806, -2.394, 9.092], [-10.806, 3.388, 9.092], [-15.143, -0.497, 9.092], [-6.468, -0.497, 9.092], [-8.216, 2.398, 9.671], [-8.254, -3.364, 9.614], [-3.902, 0.474, 9.619], [-12.564, 0.472, 9.686], [-10.23, -4.648, 9.793], [-10.198, 1.116, 9.818], [-5.885, 1.767, 9.774], [-14.574, 1.742, 9.825], [-11.57, -1.157, 10.953], [-2.775, -1.117, 10.829], [-7.145, 4.05, 10.86], [-7.219, -1.8, 10.896], [-13.457, -2.546, 11.135], [-4.816, -2.495, 11.137], [-9.182, -0.413, 11.245], [-9.092, 5.424, 11.167], [-10.978, -3.455, 12.31], [-10.924, 2.311, 11.85], [-6.567, 0.89, 12.487], [-15.182, 0.677, 12.13], [-4.289, 1.032, 11.922], [-12.87, 1.146, 12.06], [-8.622, 1.833, 12.055], [-8.575, -3.937, 11.938], [-13.596, -1.067, 12.826], [-5.631, -1.18, 12.771], [-10.382, -1.357, 13.047], [-9.751, 3.99, 12.845], [-7.263, 3.669, 13.057], [-7.951, -1.98, 13.17], [-11.768, 0.243, 14.16], [-3.248, -0.764, 13.003], [-16.418, 1.111, 14.421], [-12.169, -2.232, 14.593], [-14.193, 0.689, 14.438], [-12.597, 2.607, 14.471], [-9.531, -3.058, 14.69], [-9.16, -0.013, 14.43], [-10.024, 2.209, 14.52], [-10.813, 4.64, 14.994], [-6.19, -2.746, 14.6], [-6.9, -0.377, 14.694], [-7.62, 1.872, 14.534], [-8.449, 4.488, 14.882], [-4.604, -0.837, 14.854], [-5.136, 1.581, 14.51], [-14.552, -1.773, 14.904], [-11.495, -4.532, 14.46], [-9.614, -5.334, 13.589], [-15.64, -0.103, 16.262], [-13.328, -2.964, 16.425], [-13.201, -0.466, 16.297], [-13.952, 1.907, 16.395], [-10.953, -3.269, 16.398], [-10.731, -0.812, 16.243], [-11.489, 1.499, 16.34], [-12.198, 3.774, 16.478], [-7.741, -3.47, 16.384], [-8.427, -1.221, 16.334], [-8.95, 1.187, 16.399], [-9.654, 3.437, 16.487], [-5.985, -1.564, 16.493], [-6.333, 0.966, 16.406], [-7.234, 3.168, 16.449], [-3.84, 0.578, 16.42], [-0.899, 0.682, 16.046], [-14.652, 0.417, 18.201], [-11.591, -2.304, 18.201], [-12.101, 0.077, 18.201], [-12.612, 2.458, 18.201], [-9.04, -2.644, 18.201], [-9.55, -0.263, 18.201], [-10.06, 2.118, 18.201], [-10.57, 4.498, 18.201], [-6.488, -2.984, 18.201], [-6.999, -0.603, 18.201], [-7.509, 1.778, 18.201], [-8.019, 4.158, 18.201], [-4.447, -0.943, 18.201], [-4.958, 1.438, 18.201], [-14.142, -1.964, 18.201], [-11.081, -4.684, 18.201], [-8.529, -5.025, 18.201], [-15.673, -0.603, 20.219], [-12.612, -3.324, 20.219], [-13.122, -0.943, 20.219], [-13.632, 1.438, 20.219], [-10.06, -3.664, 20.219], [-10.57, -1.283, 20.219], [-11.081, 1.097, 20.219], [-11.591, 3.478, 20.219], [-7.509, -4.004, 20.219], [-8.019, -1.624, 20.219], [-8.529, 0.757, 20.219], [-9.04, 3.138, 20.219], [-5.468, -1.964, 20.219], [-5.978, 0.417, 20.219], [-6.488, 2.798, 20.219], [-3.427, 0.077, 20.219], [-0.875, -0.263, 20.219]]}, "structure_relaxed_by_DFT": {"cell_angstrom": [[-8.674, 5.782, 0.0], [-8.674, -5.782, 0.0], [0.0, 0.0, 25.719]], "elements": ["Ge", "Ge", "Ge", "Ge", "Ni", "Ni", "Ni", "Ni", "Ni", "Ni", "Ni", "Ni", "Ge", "Ge", "Ge", "Ge", "Ge", "Ge", "Ge", "Ge", "Ni", "Ni", "Ni", "Ni", "Ni", "Ni", "Ni", "Ni", "Ge", "Ge", "Ge", "Ge", "Ge", "Ge", "Ge", "Ge", "Ni", "Ni", "Ni", "Ni", "Ni", "Ni", "Ni", "Ni", "Ge", "Ge", "Ge", "Ge", "Ge", "Ge", "Ge", "Ge", "Ni", "Ni", "Ni", "Ni", "Ni", "Ni", "Ni", "Ni", "Ge", "Ge", "Ge", "Ge", "Fe", "Fe", "Fe", "Fe", "Fe", "Fe", "Fe", "Fe", "Fe", "Fe", "Fe", "Fe", "Fe", "Fe", "Fe", "Fe", "Fe", "Fe", "Fe", "Fe", "Fe", "Fe", "Fe", "Fe", "Fe", "Fe", "Fe", "Fe", "Fe", "Fe", "Fe", "Fe", "Fe", "Fe", "Fe", "Fe", "Fe", "Fe", "Fe", "Fe", "Fe", "Fe", "Fe", "Fe", "Fe", "Fe", "Fe", "Fe", "Fe", "Fe", "Fe", "Fe", "Fe", "Fe", "Fe", "Fe", "Fe", "Fe", "Fe", "Fe", "Fe", "Fe", "Fe", "Fe", "Fe", "Fe", "Fe", "Fe"], "positions_angstrom": [[-11.41, -3.651, 5.501], [-11.41, 2.131, 5.501], [-7.071, 0.762, 5.5], [-15.746, 0.762, 5.5], [-4.778, 1.052, 5.89], [-13.452, 1.052, 5.89], [-9.115, -3.944, 5.889], [-9.115, 1.838, 5.889], [-14.74, -0.947, 6.836], [-6.066, -0.947, 6.836], [-10.403, -1.944, 6.836], [-10.403, 3.838, 6.836], [-8.047, 3.65, 6.747], [-8.047, -2.131, 6.747], [-12.384, -0.76, 6.747], [-3.71, -0.76, 6.747], [-5.585, 2.498, 7.448], [-5.585, -3.284, 7.448], [-1.247, 0.392, 7.448], [-9.921, 0.392, 7.448], [-7.528, 1.122, 7.849], [-7.528, -4.659, 7.849], [-3.192, 1.768, 7.849], [-11.866, 1.768, 7.849], [-8.815, -1.108, 8.862], [-8.815, 4.674, 8.862], [-13.152, -1.783, 8.862], [-4.478, -1.783, 8.862], [-10.806, -2.394, 9.092], [-10.806, 3.388, 9.092], [-15.143, -0.497, 9.092], [-6.468, -0.497, 9.092], [-8.232, 2.419, 9.598], [-8.282, -3.368, 9.611], [-3.903, 0.445, 9.585], [-12.604, 0.461, 9.6], [-10.242, -4.671, 9.848], [-10.212, 1.112, 9.77], [-5.89, 1.745, 9.805], [-14.588, 1.77, 9.822], [-11.624, -1.133, 10.937], [-2.783, -1.12, 10.854], [-7.105, 3.995, 10.826], [-7.192, -1.786, 10.864], [-13.439, -2.567, 11.149], [-4.84, -2.453, 11.168], [-9.224, -0.432, 11.166], [-9.07, 5.344, 11.16], [-11.052, -3.522, 12.269], [-10.982, 2.282, 11.733], [-6.68, 0.661, 12.039], [-15.272, 0.738, 12.122], [-4.338, 1.0, 11.902], [-12.984, 1.129, 11.879], [-8.652, 1.823, 11.913], [-8.651, -3.962, 11.957], [-13.95, -1.062, 12.75], [-5.719, -1.23, 12.919], [-10.298, -1.488, 12.944], [-9.827, 3.891, 12.853], [-7.349, 3.488, 13.009], [-7.993, -1.964, 13.04], [-11.746, 0.278, 13.664], [-3.365, -0.756, 13.036], [-16.319, 0.778, 14.584], [-12.083, -2.034, 14.725], [-13.934, 0.531, 14.59], [-12.794, 2.697, 14.536], [-9.391, -3.05, 14.741], [-9.643, -0.238, 14.816], [-10.334, 2.212, 14.651], [-10.958, 4.607, 15.037], [-6.572, -2.841, 14.84], [-7.249, -0.418, 14.806], [-7.909, 1.888, 14.751], [-8.534, 4.323, 14.946], [-4.784, -0.677, 14.987], [-5.399, 1.659, 14.524], [-14.678, -1.751, 14.926], [-11.613, -4.458, 14.751], [-9.73, -5.394, 13.583], [-15.943, -0.384, 16.761], [-13.057, -3.135, 16.704], [-13.447, -0.744, 16.777], [-14.034, 1.643, 16.725], [-10.516, -3.439, 16.794], [-10.937, -1.118, 16.748], [-11.534, 1.209, 16.579], [-12.024, 3.593, 16.811], [-7.909, -3.796, 16.776], [-8.399, -1.455, 16.73], [-8.925, 0.936, 16.77], [-9.477, 3.305, 16.811], [-5.85, -1.757, 16.831], [-6.354, 0.631, 16.759], [-6.926, 2.968, 16.808], [-3.767, 0.296, 16.843], [-1.123, 0.071, 16.638], [-15.046, 0.619, 18.767], [-11.984, -2.102, 18.767], [-12.495, 0.279, 18.767], [-13.005, 2.66, 18.767], [-9.433, -2.442, 18.767], [-9.943, -0.061, 18.767], [-10.454, 2.32, 18.767], [-10.964, 4.701, 18.767], [-6.882, -2.782, 18.767], [-7.392, -0.401, 18.767], [-7.902, 1.98, 18.767], [-8.413, 4.36, 18.767], [-4.841, -0.741, 18.767], [-5.351, 1.64, 18.767], [-14.536, -1.762, 18.767], [-11.474, -4.482, 18.767], [-8.923, -4.822, 18.767], [-16.067, -0.401, 20.785], [-13.005, -3.122, 20.785], [-13.515, -0.741, 20.785], [-14.026, 1.64, 20.785], [-10.454, -3.462, 20.785], [-10.964, -1.081, 20.785], [-11.474, 1.3, 20.785], [-11.984, 3.68, 20.785], [-7.902, -3.802, 20.785], [-8.413, -1.421, 20.785], [-8.923, 0.959, 20.785], [-9.433, 3.34, 20.785], [-5.861, -1.762, 20.785], [-6.372, 0.619, 20.785], [-6.882, 3.0, 20.785], [-3.82, 0.279, 20.785], [-1.269, -0.061, 20.785]]}, "notes_on_the_results": {"warnings": ["The first layer's atoms have moved sideways against one another by 0.5 Å in rms, so that layer has turned or rearranged under the rest of the film, and the results are for that structure. In PET-MAD this placing takes 3.42 J/m² to part, against a median of 3.42 for all 16.", "The ceramic's highest atom, from which the height is taken, is one Ge that stands 0.46 Å higher than the top of the bare face. It needn't have risen alone."]}, "run_times": ["search of a film's placings with PET-MAD (132 atoms): 309 s on 16 vCPUs (AMD EPYC).", "r²SCAN+rVV10 relaxation of a slab (132 atoms): 2,049 s on 60 vCPUs (AMD EPYC).", "r²SCAN+rVV10 relaxation of a slab, 6 runs (64 to 68 atoms): 102 to 4,805 s each on 16 vCPUs (AMD EPYC, Intel Xeon)."]}